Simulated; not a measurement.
{"formula": "Mn7Co", "space_group": "Im-3m", "property": "Bader charges", "method": {"name": "r²SCAN, with Bader's analysis of the density", "program": "our DFT code", "known_error": "In our tests on over 100 crystals, our DFT code's and VASP's mean charges of an element differed by 0.01 e in the median, and by about 0.3 e at most, in perchlorates, where our DFT code's match a calculation with all the electrons."}, "notes": ["Sites are numbered by element in the order of the structure's list, and are given only where an element's atoms differ by 0.05 e or more.", "A Bader charge is not an oxidation state: in a salt it's usually smaller, and in an alloy it also counts how the atoms share the space.", "Our own script averages the atoms' charges, and gives any maximum of the density on a bond between two like atoms of a non-metal or metalloid to those atoms.", "Electrons between the atoms, as in an electride, count as an atom's unless the density has a maximum there.", "The remaining notes are on the crystal's structure and ground state.", "r²SCAN puts the magnetic metals Cr, Fe and Co too low in energy beside many of their compounds, so one that has been made can seem unstable, most of all where that element is among its competing phases.", "A non-collinear magnetic order, of which none was calculated, may be lower.", "r²SCAN can give a metal moments that are too large, or that the real one lacks, and can choose the wrong order.", "r²SCAN's large moments on Mn made several metals' volumes over 5% too large in our tests."], "caution": "The crystal's structure or ground state is in some doubt; see the notes after the results.", "structure": {"cell": {"a": 6.062}, "sites": [["Mn", "6b", 0, 0.5, 0.5], ["Mn", "8c", 0.25, 0.25, 0.25], ["Co", "2a", 0, 0, 0]], "relaxed_in": "r²SCAN", "starting_structure": "a calculated one from the Alexandria database"}, "values": {"mean_charges_e": {"Mn": 0.07, "Co": -0.5}, "charges_of_unlike_sites_e": {"Mn1": -0.02, "Mn2": 0.14}, "mean_basin_volumes_Å3": {"Mn": 13.8, "Co": 14.8}}, "ground_state": {"method": "r²SCAN", "program": "our DFT code", "energy_above_hull_meV_per_atom": 66, "magnetic_order": "ferrimagnetic"}, "notes_on_the_results": {"notes": ["The remaining notes are on the crystal's structure and ground state.", "The crystal's relaxation moved far from the starting structure.", "The crystal's relaxation began in space group Fm-3m with 8 atoms in the primitive cell, and didn't keep that symmetry."]}, "run_times": {"this_property": ["Our DFT code, r²SCAN single point with Bader charges (8 atoms, 10×10×10 k-mesh, spin-polarised): 38 s on 4 vCPUs (AMD EPYC)."]}}